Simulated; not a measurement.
{"formula": "Fr3MnBr5", "space_group": "I4/mcm", "property": "magnetic ordering temperature, exchange couplings and magnons", "method": {"name": "r²SCAN+U+rVV10 (U = 1.7 eV on Mn) fit to collinear orders' energies, with a classical Monte Carlo", "program": "The DFT code and UppASD 6.0.2", "known_error": "On oxides and fluorides with a U it was mostly too low, and came within a quarter of the measured ordering temperature for 7 of 9 in our first test but only 1 of 11 in a second, where it gave 0.1 to 2 times the measured one, and it was far too high for a ferromagnetic iodide."}, "notes": ["These values belong to the calculated collinear order, which may well not be the real one, and another order would have others.", "The couplings are from the energies of collinear orders, with the relaxed crystal held. 8 runs were made, in cells of up to 36 atoms. The k-meshes have 8 to 16 points.", "The Curie–Weiss temperature is much rougher than an ordering temperature, and can have the wrong sign where couplings compete.", "With the same couplings, quantum spins S would have mean-field and Curie–Weiss temperatures (S + 1)/S times as large as these classical ones.", "With a U the couplings and magnons may still be too strong. Classical spins order too low, which can hide that in the temperature.", "The values leave out spin–orbit coupling.", "The remaining notes are on the crystal's structure and ground state.", "Nearly all the compounds of Fr from which the hull is built are copies of like elements' compounds, so a missing competing phase is likelier than usual.", "In our tests on five chlorides and bromides, the gap in r²SCAN with a U was up to 1.5 eV too narrow.", "With spin–orbit coupling a gap in r²SCAN+U+rVV10 is usually too narrow, so it needn't be nearer the real one than the gap without.", "r²SCAN+U+rVV10 can choose the wrong magnetic order, or give one to a crystal that really has none."], "caution": "Some of these results are doubtful; see the notes after them.", "values": {"curie_temperature_K": null}, "structure": {"cell": {"a": 9.636, "c": 15.607}, "sites": [["Fr", "4a", 0, 0, 0.25], ["Fr", "8h", 0.1563, 0.6563, 0], ["Mn", "4b", 0, 0.5, 0.25], ["Br", "4c", 0, 0, 0], ["Br", "16l", 0.1483, 0.6483, 0.3442]], "relaxed_in": "r²SCAN+U+rVV10 (U = 1.7 eV on Mn)", "starting_structure": "a guess, made by putting other elements into another crystal's structure, with its cell estimated from like compounds, by learned potentials and a fit to DFT's volumes"}, "ground_state": {"method": "r²SCAN+U+rVV10", "program": "dft", "energy_above_hull_meV_per_atom": 16, "magnetic_order": "ferromagnetic", "kind_of_order_is_decided_in_this_method": false}, "notes_on_the_results": {"notes": ["The fit is too poor for any of the figures below to be given as a value. Such a misfit comes from couplings of more than two spins, from orbitals that are filled differently in different orders, or from longer couplings than could be fitted.", "They are fitted to E = −Σ J e·e over pairs of unit vectors, so a positive J favours parallel spins. There are 2 couplings, out to 7.8 Å, which take in those of longer bonds. The fit misses the energies by 0.01 meV per spin, where those energies span 0.20 meV per spin. The spins are Mn 5.0 μB, by the orders' net moments.", "The chief couplings in meV, each with the first atom's number of such neighbours: Mn–Mn +0.02 (4 at 6.81 Å), −0.05 (2 at 7.80 Å).", "All of one atom's couplings add up to: Mn 0.00 meV.", "Cooled in UppASD, the model ends in another collinear order, 0.10 meV per spin below this order. In that state the Mn–Mn pairs at 7.80 Å that are parallel in this order have a mean cosine of −1.00.", "In a classical Monte Carlo (UppASD) the cooled state orders at 0.54 K, against 0.77 K in mean field. That state isn't the collinear order that was calculated. The Curie–Weiss temperature is −0.02 K for these classical spins.", "The remaining notes are on the crystal's structure and ground state.", "The magnetic order is undecided, since the lowest states are too close to rank with confidence.", "The gap depends on the order: in r²SCAN+U+rVV10 and on the same k-points, another state, with opposed spins and no net moment, has a gap that is 0.16 eV wider."]}, "run_times": {"this_property": ["r²SCAN+U+rVV10 single point, 2 runs (18 atoms, 16 k-points, spin-polarised): 2.2 to 3.0 min each on 4 vCPUs (Intel Xeon).", "r²SCAN+U+rVV10 single point, 6 runs (36 atoms, 8 k-points, spin-polarised): 37 s to 2.1 min each on 16 vCPUs (Intel Xeon), summing to 7.8 min.", "UppASD, classical Heisenberg Monte Carlo temperature scan with the model's ground state (2 spins and 6 couplings per cell, supercells of some thousands of spins): 24 s on 16 vCPUs (Intel Xeon).", "Together these used 2.5 vCPU-hours."]}}